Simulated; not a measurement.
{"formula": "Ag2In4Sn", "space_group": "Cm", "property": "orbital make-up of the electronic states", "method": {"name": "r²SCAN, with Löwdin's projections of the states", "program": "our DFT code", "known_error": "In our tests on 61 crystals, our DFT code and VASP agreed within 0.05 eV on a centre and 1 point on a share nine times in ten, but another choice of orbitals often changes a share by 10 to 60% of itself, and typically moves a centre by 0.1 eV, or by 0.3 for an early metal's d and 0.7 for a metal's p."}, "notes": ["Our DFT code projects the states on free atoms' orbitals, made orthogonal by Löwdin's method, and our own script averages over energy, so counts and shares are approximate.", "A shell's centre is the mean energy of the middle 80% of its filled states, over all its element's atoms, and its marks are the means around their 10% and 90% points. Its count includes its share of the bonds, so a formally empty shell has one too.", "Energies are from the Fermi level, and states are counted down to −12 eV, or −17 for In 5s, In 5p, Sn 5s and Sn 5p. A shell may have gaps between its marks, so its centre is a mean and needn't be a level. Weight in a distant band can pull a mark far out, and the centre too.", "Densities of states are of both spins, and are converged to about 5%, except beside narrow peaks and in dips. Those at the Fermi level are averaged over about 0.1 eV, so beside a steep edge they take in its tail.", "The rest of the states lies in shells that aren't named, such as most elements' outer s, or in no orbital, as between the atoms. Most metals' empty p shells aren't projected on, so their neighbours' counts and shares take in part of that weight.", "These states are calculated without spin–orbit coupling, which would split In 5p and Sn 5p.", "The remaining notes are on the crystal's structure and ground state.", "r²SCAN puts grey tin, the reference for Sn, about 0.1 eV per atom too far below white tin, the metal (against the real difference in Mehl et al., arXiv:2010.07168). So a metal's formation energy can be about 0.1 eV too high for each Sn atom, as our fit to measured intermetallics also finds, with a wide scatter. That changes its energy above the hull only where elemental Sn is a competing phase."], "caution": "The crystal's structure or ground state is in some doubt; see the notes after the results.", "values": {"filled_shells": {"Ag 4d": {"electrons_per_atom": 9.8, "centre_eV": -5.23, "lower_mark_eV": -6.1, "upper_mark_eV": -4.3}, "In 5s": {"electrons_per_atom": 1.3, "centre_eV": -4.98, "lower_mark_eV": -8.3, "upper_mark_eV": -1.2}, "In 5p": {"electrons_per_atom": 1.9, "centre_eV": -3.23, "lower_mark_eV": -7.7, "upper_mark_eV": -0.5}, "Sn 5s": {"electrons_per_atom": 1.5, "centre_eV": -7.01, "lower_mark_eV": -9.5, "upper_mark_eV": -2.2}, "Sn 5p": {"electrons_per_atom": 2.5, "centre_eV": -3.05, "lower_mark_eV": -6.9, "upper_mark_eV": -0.6}}, "states_at_the_fermi_level_per_eV_per_atom": 0.41, "mean_states_per_eV_per_atom_in_ranges_from_the_fermi_level": {"−1.5 to 0 eV": 0.41, "−0.3 to 0 eV": 0.41, "0 to 0.3 eV": 0.38, "0 to 1.5 eV": 0.4}, "shares_at_the_fermi_level_percent": {"In 5p": 56, "In 5s": 15, "Sn 5p": 14, "Ag 4d": 3, "Sn 5s": 3, "the rest": 8}, "states_at_the_fermi_level_per_eV_per_atom_of_its_element": {"Ag 4d": 0.049, "In 5s": 0.11, "In 5p": 0.4, "Sn 5s": 0.08, "Sn 5p": 0.41}}, "structure": {"cell": {"a": 11.501, "b": 8.643, "c": 7.678, "beta": 112.76}, "sites": [["Ag", "2a", 0, 0, 0], ["Ag", "2a", -0.033, 0, 0.3484], ["Ag", "4b", 0.094, 0.2841, -0.093], ["In", "2a", 0.1206, 0, 0.7368], ["In", "2a", 0.2103, 0, 0.3555], ["In", "2a", 0.6916, 0, 0.2216], ["In", "2a", 0.7183, 0, 0.7269], ["In", "4b", 0.3589, 0.2524, 0.0803], ["In", "4b", 0.3754, 0.2831, 0.5568], ["Sn", "2a", 0.3921, 0, 0.8221], ["Sn", "2a", 0.4803, 0, 0.3622]], "relaxed_in": "r²SCAN", "starting_structure": "a calculated one from the Alexandria database"}, "ground_state": {"method": "r²SCAN", "program": "our DFT code", "energy_above_hull_meV_per_atom": 119, "magnetic_order": "none"}, "notes_on_the_results": {"notes": ["Within 1.5 eV of the Fermi level the density of states, per eV and atom and averaged over about 0.1 eV, is highest (0.45) at −0.90 eV. Within 1.5 eV of the Fermi level it is lowest (0.36) at +0.30 eV.", "The remaining notes are on the crystal's structure and ground state.", "The crystal's relaxation moved far from the starting structure."]}, "run_times": {"this_property": ["Our DFT code, r²SCAN single point with density of states (14 atoms, 180 k-points, 10×10×10 k-mesh for the density of states): 2.4 min on 16 vCPUs (Intel Xeon)."]}}